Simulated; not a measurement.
{"formula": "La4Al3O10", "space_group": "I4/mmm", "property": "relaxed structure and formation energy", "method": {"name": "r²SCAN", "program": "dft", "known_error": "On oxides and halides in our tests, it missed measured formation enthalpies by 0.07 eV per atom and volumes by 1% on average. Its competing phases and elements may have used any of our builds. Put on one zero, their energies agreed within 0.13 meV per atom in nine of ten, but about one magnetic run in fifty ended in another state."}, "notes": ["The hull is built from a list of measured and predicted phases of these elements, in the same method. Most of those were relaxed by a learned potential and then loosely by DFT, which in a few left the potential's cell as it was.", "The states at the Fermi level are averaged over about 0.1 eV.", "A label such as La1 counts that element's sites, in the structure's order.", "The formation energy is relative to double hcp La, fcc Al and O₂ molecules.", "Our list of phases has no other structure of this formula, so none was compared."], "caution": "Some of these results are doubtful; see the notes after them.", "values": {"formation_energy_eV_per_atom": -3.522, "energy_above_hull_meV_per_atom": 45, "cohesive_energy_eV_per_atom": 6.75, "band_gap_eV": 0.0, "states_at_fermi_level_per_eV_per_atom": 0.14, "unenhanced_sommerfeld_coefficient_mJ_per_K2_per_mol_of_atoms": 0.34, "density_g_per_cm3": 6.68, "volume_Å3_per_atom": 11.65, "magnetic_order": "none", "dimensions_of_bonding": 3, "is_polar": false, "nearest_neighbours_Å": {"Al–O": 1.89, "La–O": 2.44}, "neighbours": {"La1": "9 O (1 at 2.44, 4 at 2.65 and 4 at 2.68 Å)", "La2": "12 O (8 at 2.67 and 4 at 2.68 Å) [LaO₁₂ cuboctahedron]", "Al1 and Al2": "6 O at 1.89 to 1.97 Å [AlO₆ octahedron]", "O1, O2 and O4": "2 Al at 1.89 to 1.90 Å (179 to 180° apart) and 4 La at 2.65 to 2.68 Å", "O3": "1 Al at 1.97 Å and 5 La (1 at 2.44 and 4 at 2.68 Å)"}, "shortest_distances_of_other_pairs_Å": {"La–Al": 3.25, "La–La": 3.7, "Al–Al": 3.78}, "lowest_mixture_of_other_formulas": [{"formula": "LaAlO3", "space_group": "R-3c", "share_of_atoms": 0.817, "formation_energy_eV_per_atom": -3.617, "structure_is_from": "the Materials Project"}, {"formula": "La2O3", "space_group": "P-3m1", "share_of_atoms": 0.163, "formation_energy_eV_per_atom": -3.683, "structure_is_from": "the Materials Project"}, {"formula": "LaAl2", "space_group": "Fd-3m", "share_of_atoms": 0.02, "formation_energy_eV_per_atom": -0.541, "structure_is_from": "the Materials Project"}], "energy_above_that_mixture_meV_per_atom": 45}, "structure": {"cell": {"a": 3.779, "c": 27.734}, "sites": [["La", "4e", 0, 0, 0.2962], ["La", "4e", 0, 0, 0.4318], ["Al", "2a", 0, 0, 0], ["Al", "4e", 0, 0, 0.1372], ["O", "4c", 0, 0.5, 0], ["O", "4e", 0, 0, 0.0685], ["O", "4e", 0, 0, 0.2081], ["O", "8g", 0, 0.5, 0.1368]], "relaxed_in": "r²SCAN", "before_relaxation": {"source": "a calculated one from the Alexandria database", "space_group": "I4/mmm", "cell": {"a": 3.796, "c": 27.923}, "sites": [["La", "4e", 0, 0, 0.296], ["La", "4e", 0, 0, 0.4317], ["Al", "2a", 0, 0, 0], ["Al", "4e", 0, 0, 0.1372], ["O", "4c", 0, 0.5, 0], ["O", "4e", 0, 0, 0.0683], ["O", "4e", 0, 0, 0.2076], ["O", "8g", 0, 0.5, 0.136]]}}, "notes_on_the_results": {"notes": ["A learned potential took the relaxation's first steps, and DFT finished it. Its relaxation looked for no distortion of lower symmetry, except any that an order of spins or orbitals brings. A separate calculation of its harmonic phonons, in the same method, gave an imaginary mode. That may mean that the crystal would distort at 0 K, but in a metal or a magnet it can also be only an error of that calculation. These values are for the structure as given.", "Through its 9 O, La1 shares faces with 5 La and 4 Al, edges with 4 La, and corners with 8 La and 1 Al. Through its 12 O, La2 shares faces with 6 La and 8 Al, and corners with 12 La. Through its 6 O, Al1 shares faces with 8 La, and corners with 6 Al (Al–O–Al 180°). Through its 6 O, Al2 shares faces with 8 La, and corners with 1 La and 5 Al (Al–O–Al 179 to 180°).", "No lower state came from starting with parallel spins."]}, "run_times": {"relaxation_and_ground_state": ["The learned potential PET-MAD, first guess at the structure, which DFT may not use (17 atoms): 10 s on 4 vCPUs (AMD EPYC).", "r²SCAN single point, 5 runs (17 atoms): from 7 s (128 k-points, light settings) to 20 s (484 k-points) on 4 vCPUs (AMD EPYC), summing to 63 s.", "r²SCAN relaxation (17 atoms, 200 k-points, 9 steps): 15 s on 16 vCPUs (AMD EPYC).", "r²SCAN single point with band energies (17 atoms, 256 k-points, bands at 119 k-points): 10 s on 16 vCPUs (AMD EPYC).", "Together these used 12 vCPU-minutes."]}}